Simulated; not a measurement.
{"formula": "Cs7Fe4Te8", "space_group": "Cc", "property": "altermagnetism and spin splitting", "method": {"name": "r²SCAN+rVV10", "program": "dft", "known_error": "Its classing of a given order agreed with a second analysis for all 137 antiferromagnets in our tests, and r²SCAN overstated the largest splitting by 40% in the one metal that we set against photoemission (Yang et al., arXiv:2405.12575)."}, "notes": ["These values belong to the calculated collinear order, which may well not be the real one, and another order would have others.", "The remaining notes are on the crystal's structure and ground state.", "r²SCAN's large moments can open a gap in a chalcogenide or pnictide of Fe, Co or Ni that is really a metal, as FeSe is, though a real gap may also be over twice as wide.", "r²SCAN+rVV10 can choose the wrong magnetic order, or give one to a crystal that really has none."], "structure": {"cell": {"a": 20.54, "b": 9.295, "c": 18.146, "beta": 117.91}, "sites": [["Cs", "4a", 0, 0.2326, 0], ["Cs", "4a", 0.0026, 0.2514, 0.2529], ["Cs", "4a", 0.0202, 0.2497, 0.5272], ["Cs", "4a", 0.021, 0.2546, 0.7795], ["Cs", "4a", 0.265, 0.2594, 0.6402], ["Cs", "4a", 0.2663, 0.2469, 0.8815], ["Cs", "4a", 0.2687, 0.2339, 0.4095], ["Fe", "4a", 0.2037, 0.3523, 0.1709], ["Fe", "4a", 0.2153, 0.1307, 0.0624], ["Fe", "4a", 0.3163, 0.3297, 0.1145], ["Fe", "4a", 0.318, 0.1314, 0.2162], ["Te", "4a", 0.1259, 0.03, 0.4387], ["Te", "4a", 0.1269, 0.4931, 0.712], ["Te", "4a", 0.1766, 0.402, 0.018], ["Te", "4a", 0.1794, 0.0825, 0.1838], ["Te", "4a", 0.3425, 0.4031, 0.2678], ["Te", "4a", 0.3534, 0.0625, 0.0958], ["Te", "4a", 0.3963, 0.4969, 0.074], ["Te", "4a", 0.402, 0.0271, 0.8433]], "relaxed_in": "r²SCAN+rVV10", "starting_structure": "a measured one from the Crystallography Open Database"}, "values": {"is_altermagnet": true, "largest_spin_moment_within_a_sphere_μB": 3.3, "wave_type": "d", "mean_splitting_in_the_top_1_eV_of_filled_states_eV": 0.01, "mean_splitting_in_the_bottom_1_eV_of_empty_states_eV": 0.007, "largest_splitting_in_those_filled_states_eV": 0.073, "is_clearly_below_other_sorts_of_order": false, "best_other_order_less_best_altermagnet_meV_per_magnetic_atom": 0.2}, "ground_state": {"method": "r²SCAN+rVV10", "program": "dft", "energy_above_hull_meV_per_atom": 0, "magnetic_order": "antiferromagnetic"}, "notes_on_the_results": {"notes": ["In the calculated order, spins are parallel out to 2.60 Å, and opposed in all of the Fe1–Fe4 pairs at 2.93 Å and in all of the Fe1–Fe2 pairs at 2.94 Å. An element's sites are numbered as they come in the structure. The real crystal's pattern can be another.", "It is an altermagnet, of d-wave type. No translation or inversion takes one spin's atoms to the other's, but a glide reflection does. So the two spins' bands are split, with a sign that changes across two surfaces through Γ. Of the orders that were searched, the best that isn't an altermagnet lies 1.9 meV per Fe higher. An order that alternates from cell to cell is no altermagnet. For each of the 5 distinct ways to double the cell, the one that is most like this order was also run, with no atom moved from this order's own relaxed structure. The lowest of those, which alternates across the (1 1 −1) planes, lies within 1 meV per Fe of it, which is too close to rank. The energy that is given for the best other order counts the lowest of the doubled cells too.", "The splittings leave out spin–orbit coupling, and are between each band and the same band of the other spin at its k-point. A mean splitting is over a mesh of 251 k-points that is skewed to keep off the planes where symmetry allows no splitting. The largest splitting found in the top 1 eV of the filled states is 0.073 eV, between −0.22 and −0.14 eV from the valence top, at the zone-boundary point k = (0.5, 0.5, −0.5). Bands are paired in order of energy, which understates a splitting where they cross. Here k is in the reciprocal axes of the conventional cell.", "Its class and wave type belong to the distorted crystal, and can be others in space group C2/c, with which the relaxation began.", "The remaining notes are on the crystal's structure and ground state.", "The crystal's relaxation began in space group C2/c with 38 atoms in the primitive cell, and didn't keep that symmetry."]}, "run_times": {"this_property": ["r²SCAN+rVV10 single point with band energies (38 atoms, 30 k-points, bands at 125 k-points, spin-polarised): 21 min on 16 vCPUs (Intel Xeon).", "r²SCAN+rVV10 single point, 6 runs (spin-polarised): from 97 s to 4.8 min (both of those: 76 atoms, 12 k-points) on 16 vCPUs, summing to 17 min.", "Together these used 10 vCPU-hours."]}}